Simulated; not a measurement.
{"formula": "KCuMnTe3", "space_group": "P2_1/m", "property": "plasma frequency and Fermi velocity", "method": {"name": "r²SCAN+rVV10", "program": "The DFT code and BoltzTraP2 26.3.1", "known_error": "In our tests on 28 metals, its plasma frequencies missed the measured ones by 13% in the median and were mostly too high, most of all in the magnets Fe and FeSn, at 1.7 and 2.6 times the measured."}, "notes": ["BoltzTraP2 interpolated the bands from 1264 irreducible k-points. The sums over the Fermi surface are at 300 K, without spin–orbit coupling. The plasma frequency is Drude's, unscreened. All electrons are taken to have one mean free path λ, which isn't calculated. Correlations that make electrons heavier are left out.", "These are the figures of the magnetic order that is given, and can change much with that order.", "The remaining notes are on the crystal's structure and ground state.", "r²SCAN+rVV10 can give a metal moments that are too large, or that the real one lacks, and can choose the wrong order."], "values": {"plasma_frequency_eV": 2.06, "rms_fermi_velocity_1e5_m_per_s": 3.13, "resistivity_times_mean_free_path_1e-16_ohm_m2": 41.3, "lowest_plasma_frequency_eV": 0.75, "highest_plasma_frequency_eV": 2.76, "resistivity_times_mean_free_path_along_best_axis_1e-16_ohm_m2": 25.3, "resistivity_times_mean_free_path_along_worst_axis_1e-16_ohm_m2": 174, "spin_polarisation_of_current_percent": 47}, "structure": {"cell": {"a": 9.062, "b": 4.031, "c": 9.865, "beta": 111.02}, "sites": [["K", "2e", 0.2181, 0.25, 0.2609], ["Cu", "2e", 0.0682, 0.25, 0.587], ["Mn", "2e", 0.6817, 0.25, 0.1518], ["Te", "2e", 0.1204, 0.25, 0.8682], ["Te", "2e", 0.5321, 0.25, 0.8568], ["Te", "2e", 0.7646, 0.25, 0.4462]], "relaxed_in": "r²SCAN+rVV10", "starting_structure": "a calculated one from the Alexandria database"}, "ground_state": {"method": "r²SCAN+rVV10", "program": "dft", "energy_above_hull_meV_per_atom": 35, "magnetic_order": "ferromagnetic"}, "notes_on_the_results": {"notes": ["The plasma frequency is 2.76 eV along b, 2.14 at 4° from [101] and 0.75 along [10−1], with a root mean square of 2.06.", "The resistivity times λ is 25.3 × 10⁻¹⁶ Ω m² along b, 36.5 at 6° from [101] and 174 along [10−1], with a harmonic mean of 41.3.", "The mean plasma frequency is 1.76 eV for the majority spin and 1.06 eV for the minority spin, which add in squares. In these sums the two spins have 0.38 and 0.08 states per eV and atom, with root-mean-square velocities of 2.95 and 3.86 × 10⁵ m/s. With one relaxation time, the current's spin polarisation is 47%, in favour of the majority spin."]}, "run_times": {"this_property": ["r²SCAN+rVV10 single point with band energies, 9 runs (12 atoms, 336 k-points, spin-polarised): from 36 s (bands at 72 k-points) to 3.2 min (bands at 320 k-points) on 16 vCPUs, summing to 15 min.", "BoltzTraP2, band interpolation and Boltzmann transport, 4 runs (12 atoms, 11 bands): from 3 s (72 irreducible k-points) to 9 s (1,264 irreducible k-points) on 4 vCPUs (AMD EPYC), summing to 20 s.", "Together these used 3.9 vCPU-hours."]}}